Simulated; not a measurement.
{"subject": "A step of wet etching: the Ge–N bond of GeF₃–NH₂, attacked in water by H₃PO₄, with 3 further water molecules", "context": "The cluster is a free molecule that stands for one site of the oxidised surface of a nitride of Ge, with no lattice to hold it. The etchant is met in hot phosphoric acid. Clusters and etchants are crossed systematically, so this needn't be a workable etch, and one step's rate isn't a film's etch rate.", "cluster_smiles": "[F][Ge:1]([F])([F])[NH2:2]", "etchant_smiles": "[OH:3]P(O)(O)=O", "numbered_atoms": "1 is the centre, 2 leaves it, and 3 or an atom like it attacks. Protons on N, O, S and halogens are free to move, so the names are of the starting forms.", "total_charge": 0, "method": {"search": "A learned potential (OrbMol-v2), with a correction for the solvent that we fitted to DFT, searched at random for the complexes, intermediates and saddles, with protons passing directly or by way of the other molecules. It kept only paths on which the named etchant breaks the named bond, though a water may bind the centre too, and which leave the cluster's other bonds whole. So an attack by another of the molecules, on another bond or on a capping group may be faster. Most of that search ran on a quicker network that we taught to copy the potential, which then refined the lowest. All structures are closed shells, so no path by way of radicals, or of the solid's own electrons and holes, was searched.", "structures_and_vibrations": "B3LYP-D4 in PySCF, in a C-PCM continuum of water with SMD's radii (but at least 2 Å for metals), then converged the lowest candidates, followed each saddle downhill to both its ends by relaxations in short steps, and gave the vibrations, by differences of its forces. Its basis is def2-SVP on H to F, and def2-TZVP on heavier atoms without the main groups' f functions, with diffuse functions on N, chalcogens and halogens. Every structure, vibration and energy here is from DFT or beyond. ", "energies": "Final energies are single points by PySCF, in the def2-TZVPD basis with density fitting, in SMD's continuum of water at 25 °C, with SMD18's radii for Br and I and at least 2 Å for each metal. Elements past Kr have def2's scalar-relativistic core potentials, and there is no other relativity, no spin–orbit coupling and no counterpoise correction. The second continuum is C-PCM, with 1.2 times the van der Waals radii (1.32 Å for H, and at least 2.4 Å for metals) and no surface tensions. The values in a vacuum are on the same structures. There most ions with two or more negative charges don't bind their last electrons, which only the basis holds in. CCSD(T) is a composite estimate of its basis limit in a vacuum, with ωB97M-V's solvation energy added: Hartree–Fock in quadruple zeta, MP2's correlation extrapolated from triple and quadruple zeta (both by PySCF), and Psi4's DLPNO-CCSD(T) less its local MP2 in triple zeta, with its normal cut-offs, but for a tight one on pairs and looser ones on triples. The bases are jun-cc-pV(n+d)Z for H, B to F and Al to Cl, cc-pwCVnZ for the d block, and aug-cc-pwCVnZ less its highest diffuse shell for the heavier p block, with core potentials from Cu on. The d block's outer cores and the heavier p block's d shells are correlated, and other cores are frozen. On 14 small reactions of ours, the local approximation was 0.014 eV (0.6% of their mean size) from canonical CCSD(T) on average, and at most 0.04 eV (3%), and bound every complex a little too weakly.", "charges_and_bond_orders": "Charges, Wiberg's bond orders (both in intrinsic atomic orbitals) and frontier levels are ωB97M-V's in SMD. Atoms are numbered by their lines in that point's own structure, and angles are in degrees.", "free_energies": "A free energy adds to each method's energy the zero-point and thermal terms of a rigid rotor and harmonic oscillator, with Grimme's free-rotor entropy for soft modes, at 1 mol/L. Each state is the lowest arrangement that was found for it, with no symmetry number or entropy of conformers, so values are for one bond. Changes of conformer and of hydrogen bonds, the moves of protons away from an intermediate's centre or within the reactants' and products' complexes, and a metal's uptake of water are all taken to be fast.", "barriers_and_rates": "The barrier is the largest rise in free energy along the path, from the separate reactants, their complex, or any intermediate that is reached before that rise's top. B3LYP-D4, with estimated thermal terms, judges which minima off the path are so reached. But where such a minimum seemed deep enough to raise the barrier, and its way in lay within about 30 kJ/mol of that top, ωB97M-V at 25 °C settles it for all methods. Every method's barrier is along the path that is lowest by ωB97M-V, which needn't be its own lowest. Rates are Eyring's, with no tunnelling or recrossing. The continuum is that of pure water at 25 °C at every temperature, which is a rough stand-in for a hot or concentrated bath, and its own entropy is counted in the energy. Bringing molecules together costs a gas's entropy here, so a barrier from the separate reactants probably grows too fast with temperature, by roughly 15 kJ/mol in 100 K, and these rates give no reliable activation energy."}, "known_errors": "These calculations missed their check against measurements, in every method. On 31 measured rates of molecules in water, ωB97M-V's barriers are 13 kJ/mol (17%) off on average, which is over a hundredfold in rate. It orders 49 of 53 clearly different pairs of molecules' rates rightly, but its differences are about as far off as the measured ones are large. Against 19 etch rates of Si, Ge and their compounds, each taken as one site's barrier, it's 27 kJ/mol (30%) off, and orders only 16 of 21 clear pairs rightly, so it doesn't predict selectivities. Its 22 activation energies are 30 kJ/mol (51%) too low on average. No molecule tested an oxidation, fluoride's attack on Si, or any bond of Si or Ge but Si–O, and nothing tested HfO₂, ZrO₂, a low-k film or any III–V compound but AlN. In our own tests, three new searches in place of the one, with an earlier and less thorough way of following them up, moved 102 barriers by 4 kJ/mol (6%) on average, 13 of them by over 10, and by at most 26. Converging and vibrating the structures again in a triple-zeta basis on every atom moved 21 smaller cases' barriers by 1.2 kJ/mol (1.4%) on average, and by at most 4. The forces leave out the grid's response. Adding it, on a finer grid, moved 34 structures' free energies by 0.3 kJ/mol on average (0.4% of a typical barrier), and by at most 3.", "separate_reactants": {"about": "The zero of every level is the cluster alone at 1 mol/L, and the etchant together with its waters at 1 mol/L, each in the continuum.", "cluster": {"centre": "Ge2", "centre's_charge": 1.94, "centre's_neighbours": [{"atoms": "Ge2–N1", "group": "NH₂, which leaves", "length_ang": 1.785, "bond_order": 0.96, "charge": -0.97, "hydrogen_bonds_accepted": 0}, {"atoms": "Ge2–F3", "group": "F", "length_ang": 1.741, "bond_order": 0.66, "charge": -0.56, "hydrogen_bonds_accepted": 0, "angle_from_the_leaving_atom": 112}, {"atoms": "Ge2–F4", "group": "F", "length_ang": 1.741, "bond_order": 0.66, "charge": -0.56, "hydrogen_bonds_accepted": 0, "angle_from_the_leaving_atom": 112}, {"atoms": "Ge2–F5", "group": "F", "length_ang": 1.75, "bond_order": 0.65, "charge": -0.56, "hydrogen_bonds_accepted": 0, "angle_from_the_leaving_atom": 121}], "highest_filled_eV": -11.153, "lowest_empty_eV": 0.429}, "etchant_with_its_waters": {"molecules": "H₃PO₄ + 3 H₂O", "highest_filled_eV": -11.023, "imaginary_modes_counted_as_real_per_cm": ["14i"]}}, "mechanism": "associative: the centre takes a new group, and the bond breaks afterwards", "lowest_path_found": [{"point": "the reactants' complex", "molecules": "GeH₂NF₃ + H₃PO₄ + 3 H₂O", "free_energy_at_25_C_kJ_per_mol": {"ωB97M-V": 29.0, "PBE0-D3(BJ)": 23.3, "r²SCAN-D4": 23.3, "LC-ωPBE-D3(BJ)": 29.9, "ωB97M-V in C-PCM": 32.8}, "energy_without_thermal_terms_by_ωB97M-V_kJ_per_mol": -33.0, "centre": "Ge2", "centre's_charge": 1.94, "centre's_neighbours": [{"atoms": "Ge2–N5", "group": "NH₂, which leaves", "length_ang": 1.795, "bond_order": 0.91, "charge": -0.95, "hydrogen_bonds_accepted": 1}, {"atoms": "Ge2–F1", "group": "F", "length_ang": 1.742, "bond_order": 0.67, "charge": -0.55, "hydrogen_bonds_accepted": 0, "angle_from_the_leaving_atom": 119}, {"atoms": "Ge2–F3", "group": "F", "length_ang": 1.735, "bond_order": 0.68, "charge": -0.55, "hydrogen_bonds_accepted": 0, "angle_from_the_leaving_atom": 113}, {"atoms": "Ge2–F4", "group": "F", "length_ang": 1.748, "bond_order": 0.65, "charge": -0.54, "hydrogen_bonds_accepted": 1, "angle_from_the_leaving_atom": 112}]}, {"point": "saddle 1", "what": "Between the two ends of its descents, Ge2–O9 forms and H22 moves from O8 to N5.", "unstable_mode_per_cm": "39i", "that_mode_mostly_changes": ["Ge2–O9"], "free_energy_at_25_C_kJ_per_mol": {"ωB97M-V": 28.9, "PBE0-D3(BJ)": 24.5, "r²SCAN-D4": 20.6, "LC-ωPBE-D3(BJ)": 28.6, "ωB97M-V in C-PCM": 28.2}, "energy_without_thermal_terms_by_ωB97M-V_kJ_per_mol": -29.9, "note": "By ωB97M-V, with the thermal terms, it lies under a neighbouring minimum, and so is no barrier from that side.", "centre": "Ge2", "centre's_charge": 1.94, "centre's_neighbours": [{"atoms": "Ge2–N5", "group": "NH₂, which leaves", "length_ang": 1.806, "bond_order": 0.89, "charge": -0.94, "hydrogen_bonds_accepted": 1}, {"atoms": "Ge2–F1", "group": "F", "length_ang": 1.743, "bond_order": 0.67, "charge": -0.55, "hydrogen_bonds_accepted": 0, "angle_from_the_leaving_atom": 116}, {"atoms": "Ge2–F3", "group": "F", "length_ang": 1.737, "bond_order": 0.67, "charge": -0.54, "hydrogen_bonds_accepted": 0, "angle_from_the_leaving_atom": 113}, {"atoms": "Ge2–F4", "group": "F", "length_ang": 1.734, "bond_order": 0.68, "charge": -0.54, "hydrogen_bonds_accepted": 0, "angle_from_the_leaving_atom": 114}, {"atoms": "Ge2–O9", "group": "O(P)", "length_ang": 3.372, "bond_order": 0, "charge": -1.05, "hydrogen_bonds_accepted": 1, "angle_from_the_leaving_atom": 71}]}, {"point": "intermediate 1", "what": "an adduct", "molecules": "GeH₅PNO₄F₃ + 3 H₂O", "free_energy_at_25_C_kJ_per_mol": {"ωB97M-V": -48.1, "PBE0-D3(BJ)": -50.6, "r²SCAN-D4": -60.3, "LC-ωPBE-D3(BJ)": -48.9, "ωB97M-V in C-PCM": -53.3}, "energy_without_thermal_terms_by_ωB97M-V_kJ_per_mol": -123.0, "centre": "Ge2", "centre's_charge": 1.89, "centre's_neighbours": [{"atoms": "Ge2–N5", "group": "NH₃, which leaves", "length_ang": 1.982, "bond_order": 0.54, "charge": -0.75, "hydrogen_bonds_accepted": 0}, {"atoms": "Ge2–F1", "group": "F", "length_ang": 1.815, "bond_order": 0.55, "charge": -0.57, "hydrogen_bonds_accepted": 1, "angle_from_the_leaving_atom": 175}, {"atoms": "Ge2–F3", "group": "F", "length_ang": 1.766, "bond_order": 0.62, "charge": -0.57, "hydrogen_bonds_accepted": 0, "angle_from_the_leaving_atom": 89}, {"atoms": "Ge2–F4", "group": "F", "length_ang": 1.77, "bond_order": 0.61, "charge": -0.58, "hydrogen_bonds_accepted": 0, "angle_from_the_leaving_atom": 88}, {"atoms": "Ge2–O6", "group": "O(P)", "length_ang": 1.796, "bond_order": 0.66, "charge": -0.94, "hydrogen_bonds_accepted": 0, "angle_from_the_leaving_atom": 92}]}, {"point": "saddle 2", "what": "Between the two ends of its descents, Ge2–O12 forms.", "unstable_mode_per_cm": "107i", "that_mode_mostly_changes": ["Ge2–O12"], "free_energy_at_25_C_kJ_per_mol": {"ωB97M-V": -33.3, "PBE0-D3(BJ)": -30.8, "r²SCAN-D4": -41.9, "LC-ωPBE-D3(BJ)": -32.4, "ωB97M-V in C-PCM": -36.2}, "energy_without_thermal_terms_by_ωB97M-V_kJ_per_mol": -106.3, "centre": "Ge2", "centre's_charge": 1.87, "centre's_neighbours": [{"atoms": "Ge2–N5", "group": "NH₃, which leaves", "length_ang": 1.977, "bond_order": 0.55, "charge": -0.75, "hydrogen_bonds_accepted": 0}, {"atoms": "Ge2–F1", "group": "F", "length_ang": 1.779, "bond_order": 0.6, "charge": -0.58, "hydrogen_bonds_accepted": 0, "angle_from_the_leaving_atom": 87}, {"atoms": "Ge2–F3", "group": "F", "length_ang": 1.807, "bond_order": 0.56, "charge": -0.57, "hydrogen_bonds_accepted": 1, "angle_from_the_leaving_atom": 171}, {"atoms": "Ge2–F4", "group": "F", "length_ang": 1.762, "bond_order": 0.62, "charge": -0.58, "hydrogen_bonds_accepted": 0, "angle_from_the_leaving_atom": 94}, {"atoms": "Ge2–O8", "group": "O(P)", "length_ang": 1.807, "bond_order": 0.65, "charge": -0.95, "hydrogen_bonds_accepted": 0, "angle_from_the_leaving_atom": 86}, {"atoms": "Ge2–O12", "group": "OH₂", "length_ang": 3.112, "bond_order": 0.04, "charge": -0.74, "hydrogen_bonds_accepted": 1, "angle_from_the_leaving_atom": 90}]}, {"point": "intermediate 2", "what": "an adduct", "molecules": "GeH₇PNO₅F₃ + 2 H₂O", "free_energy_at_25_C_kJ_per_mol": {"ωB97M-V": -93.5, "PBE0-D3(BJ)": -89.0, "r²SCAN-D4": -107.8, "LC-ωPBE-D3(BJ)": -92.9, "ωB97M-V in C-PCM": -100.2}, "energy_without_thermal_terms_by_ωB97M-V_kJ_per_mol": -172.0, "centre": "Ge2", "centre's_charge": 1.81, "centre's_neighbours": [{"atoms": "Ge2–N5", "group": "NH₃, which leaves", "length_ang": 1.985, "bond_order": 0.53, "charge": -0.74, "hydrogen_bonds_accepted": 0}, {"atoms": "Ge2–F1", "group": "F", "length_ang": 1.834, "bond_order": 0.5, "charge": -0.6, "hydrogen_bonds_accepted": 1, "angle_from_the_leaving_atom": 91}, {"atoms": "Ge2–F3", "group": "F", "length_ang": 1.805, "bond_order": 0.55, "charge": -0.61, "hydrogen_bonds_accepted": 0, "angle_from_the_leaving_atom": 91}, {"atoms": "Ge2–F4", "group": "F", "length_ang": 1.828, "bond_order": 0.51, "charge": -0.6, "hydrogen_bonds_accepted": 1, "angle_from_the_leaving_atom": 91}, {"atoms": "Ge2–O10", "group": "O(P)", "length_ang": 1.877, "bond_order": 0.54, "charge": -0.96, "hydrogen_bonds_accepted": 0, "angle_from_the_leaving_atom": 89}, {"atoms": "Ge2–O12", "group": "OH₂", "length_ang": 1.969, "bond_order": 0.45, "charge": -0.68, "hydrogen_bonds_accepted": 0, "angle_from_the_leaving_atom": 178}]}, {"point": "saddle 3", "what": "Between the two ends of its descents, Ge2–N5 breaks, H18 moves from O9 to N5, H20 moves from O11 to O8 and H22 moves from O12 to O11.", "unstable_mode_per_cm": "162i", "that_mode_mostly_changes": ["Ge2–N5", "N5–H18"], "free_energy_at_25_C_kJ_per_mol": {"ωB97M-V": -2.8, "PBE0-D3(BJ)": 0.1, "r²SCAN-D4": -18.8, "LC-ωPBE-D3(BJ)": 0.6, "ωB97M-V in C-PCM": -8.5}, "energy_without_thermal_terms_by_ωB97M-V_kJ_per_mol": -77.3, "centre": "Ge2", "centre's_charge": 1.84, "centre's_neighbours": [{"atoms": "Ge2–N5", "group": "NH₃, which leaves", "length_ang": 2.715, "bond_order": 0.13, "charge": -0.83, "hydrogen_bonds_accepted": 1}, {"atoms": "Ge2–F1", "group": "F", "length_ang": 1.771, "bond_order": 0.59, "charge": -0.59, "hydrogen_bonds_accepted": 0, "angle_from_the_leaving_atom": 171}, {"atoms": "Ge2–F3", "group": "F", "length_ang": 1.808, "bond_order": 0.55, "charge": -0.6, "hydrogen_bonds_accepted": 0, "angle_from_the_leaving_atom": 76}, {"atoms": "Ge2–F4", "group": "F", "length_ang": 1.806, "bond_order": 0.55, "charge": -0.57, "hydrogen_bonds_accepted": 1, "angle_from_the_leaving_atom": 78}, {"atoms": "Ge2–O10", "group": "O(P)", "length_ang": 1.859, "bond_order": 0.56, "charge": -0.95, "hydrogen_bonds_accepted": 0, "angle_from_the_leaving_atom": 95}, {"atoms": "Ge2–O12", "group": "OH", "length_ang": 1.821, "bond_order": 0.66, "charge": -0.81, "hydrogen_bonds_accepted": 1, "angle_from_the_leaving_atom": 80}], "other_changing_bonds": [{"atoms": "N5–H18", "length_ang": 1.76, "bond_order": 0.11}, {"atoms": "O8–H20", "length_ang": 1.482, "bond_order": 0.21}, {"atoms": "O11–H20", "length_ang": 1.048, "bond_order": 0.61}, {"atoms": "O11–H22", "length_ang": 1.042, "bond_order": 0.62}, {"atoms": "O12–H22", "length_ang": 1.488, "bond_order": 0.2}]}, {"point": "the products' complex", "molecules": "GeH₃PO₅F₃⁻ + NH₄⁺ + 2 H₂O", "free_energy_at_25_C_kJ_per_mol": {"ωB97M-V": -79.9, "PBE0-D3(BJ)": -77.5, "r²SCAN-D4": -90.4, "LC-ωPBE-D3(BJ)": -79.5, "ωB97M-V in C-PCM": -89.6}, "energy_without_thermal_terms_by_ωB97M-V_kJ_per_mol": -152.5, "centre": "Ge2", "centre's_charge": 1.88, "centre's_neighbours": [{"atoms": "Ge2–N5", "group": "NH₄, which leaves", "length_ang": 4.341, "bond_order": 0, "charge": -0.61, "hydrogen_bonds_accepted": 0}, {"atoms": "Ge2–F1", "group": "F", "length_ang": 1.771, "bond_order": 0.6, "charge": -0.59, "hydrogen_bonds_accepted": 0}, {"atoms": "Ge2–F3", "group": "F", "length_ang": 1.823, "bond_order": 0.54, "charge": -0.62, "hydrogen_bonds_accepted": 0}, {"atoms": "Ge2–F4", "group": "F", "length_ang": 1.776, "bond_order": 0.59, "charge": -0.58, "hydrogen_bonds_accepted": 0}, {"atoms": "Ge2–O10", "group": "O(P)", "length_ang": 1.873, "bond_order": 0.55, "charge": -0.96, "hydrogen_bonds_accepted": 0}, {"atoms": "Ge2–O12", "group": "OH", "length_ang": 1.79, "bond_order": 0.73, "charge": -0.84, "hydrogen_bonds_accepted": 1}]}], "barrier": {"at_25_C_kJ_per_mol": {"ωB97M-V": 90.8, "PBE0-D3(BJ)": 89.4, "r²SCAN-D4": 90.2, "LC-ωPBE-D3(BJ)": 93.5, "ωB97M-V in C-PCM": 96.2}, "range_over_the_methods_kJ_per_mol": 6.8, "that_range_as_percent_of_ωB97M-V's_barrier": 7, "by_ωB97M-V_it_runs": "from intermediate 2 to saddle 3", "its_parts_by_ωB97M-V_kJ_per_mol": {"energy_in_a_vacuum": 89.2, "the_continuum": 5.5, "zero_point_energy": -5.1, "thermal_enthalpy": -1.3, "minus_T_times_entropy": 2.5}, "the_same_rise_by_the_structures'_B3LYP-D4_kJ_per_mol": 88.9}, "rates": [{"celsius": 25, "barrier_by_ωB97M-V_kJ_per_mol": 90.8, "log10_of_the_rate_per_second_with_1_mol_per_L_of_etchant": {"ωB97M-V": -3.1, "PBE0-D3(BJ)": -2.9, "r²SCAN-D4": -3.0, "LC-ωPBE-D3(BJ)": -3.6, "ωB97M-V in C-PCM": -4.1}}, {"celsius": 80, "barrier_by_ωB97M-V_kJ_per_mol": 91.2, "log10_of_the_rate_per_second_with_1_mol_per_L_of_etchant": {"ωB97M-V": -0.6, "PBE0-D3(BJ)": -0.4, "r²SCAN-D4": -0.5, "LC-ωPBE-D3(BJ)": -1.0, "ωB97M-V in C-PCM": -1.4}}, {"celsius": 160, "barrier_by_ωB97M-V_kJ_per_mol": 91.9, "log10_of_the_rate_per_second_with_1_mol_per_L_of_etchant": {"ωB97M-V": 1.9, "PBE0-D3(BJ)": 2.1, "r²SCAN-D4": 2.0, "LC-ωPBE-D3(BJ)": 1.5, "ωB97M-V in C-PCM": 1.3}}], "another_path": {"mechanism": "associative: the centre takes a new group, and the bond breaks afterwards", "points": ["the reactants' complex", {"point": "held point 1", "what": "No lower saddle was found for this part, in which Ge2–O9 forms. In its place this is the structure relaxed with Ge2–O9 held apart, from which DFT falls to the bonded side when it's let go.", "force_left_on_that_bond_eV_per_ang": 0.01, "free_energy_at_25_C_kJ_per_mol": {"ωB97M-V": 33.1, "PBE0-D3(BJ)": 30.5, "r²SCAN-D4": 28.4, "LC-ωPBE-D3(BJ)": 36.3, "ωB97M-V in C-PCM": 34.1}, "energy_without_thermal_terms_by_ωB97M-V_kJ_per_mol": -30.9, "centre": "Ge2", "centre's_charge": 1.91, "centre's_neighbours": [{"atoms": "Ge2–N5", "group": "NH₂, which leaves", "length_ang": 1.778, "bond_order": 0.99, "charge": -0.97, "hydrogen_bonds_accepted": 0}, {"atoms": "Ge2–F1", "group": "F", "length_ang": 1.758, "bond_order": 0.62, "charge": -0.55, "hydrogen_bonds_accepted": 1, "angle_from_the_leaving_atom": 122}, {"atoms": "Ge2–F3", "group": "F", "length_ang": 1.739, "bond_order": 0.66, "charge": -0.55, "hydrogen_bonds_accepted": 0, "angle_from_the_leaving_atom": 113}, {"atoms": "Ge2–F4", "group": "F", "length_ang": 1.744, "bond_order": 0.66, "charge": -0.56, "hydrogen_bonds_accepted": 0, "angle_from_the_leaving_atom": 111}, {"atoms": "Ge2–O9", "group": "OH(P)", "length_ang": 3.46, "bond_order": 0, "charge": -0.87, "hydrogen_bonds_accepted": 0, "angle_from_the_leaving_atom": 81}]}, {"point": "intermediate 3", "what": "an adduct", "molecules": "GeH₅PNO₄F₃ + 3 H₂O", "free_energy_at_25_C_kJ_per_mol": {"ωB97M-V": 26.4, "PBE0-D3(BJ)": 25.2, "r²SCAN-D4": 17.5, "LC-ωPBE-D3(BJ)": 28.9, "ωB97M-V in C-PCM": 30.2}, "energy_without_thermal_terms_by_ωB97M-V_kJ_per_mol": -38.0, "centre": "Ge2", "centre's_charge": 1.87, "centre's_neighbours": [{"atoms": "Ge2–N5", "group": "NH₂, which leaves", "length_ang": 1.81, "bond_order": 0.88, "charge": -0.94, "hydrogen_bonds_accepted": 1}, {"atoms": "Ge2–F1", "group": "F", "length_ang": 1.743, "bond_order": 0.65, "charge": -0.55, "hydrogen_bonds_accepted": 0, "angle_from_the_leaving_atom": 121}, {"atoms": "Ge2–F3", "group": "F", "length_ang": 1.751, "bond_order": 0.64, "charge": -0.56, "hydrogen_bonds_accepted": 0, "angle_from_the_leaving_atom": 125}, {"atoms": "Ge2–F4", "group": "F", "length_ang": 1.776, "bond_order": 0.6, "charge": -0.59, "hydrogen_bonds_accepted": 0, "angle_from_the_leaving_atom": 101}, {"atoms": "Ge2–O9", "group": "OH(P)", "length_ang": 2.333, "bond_order": 0.21, "charge": -0.83, "hydrogen_bonds_accepted": 0, "angle_from_the_leaving_atom": 83}], "imaginary_modes_counted_as_real_per_cm": ["25i"]}, {"point": "saddle 4", "what": "Between the two ends of its descents, H18 moves from O9 to O11.", "unstable_mode_per_cm": "500i", "that_mode_mostly_changes": ["O9–H18", "O11–H18"], "free_energy_at_25_C_kJ_per_mol": {"ωB97M-V": 26.9, "PBE0-D3(BJ)": 24.3, "r²SCAN-D4": 13.8, "LC-ωPBE-D3(BJ)": 26.2, "ωB97M-V in C-PCM": 38.7}, "energy_without_thermal_terms_by_ωB97M-V_kJ_per_mol": -34.5, "centre": "Ge2", "centre's_charge": 1.84, "centre's_neighbours": [{"atoms": "Ge2–N5", "group": "NH₂, which leaves", "length_ang": 1.821, "bond_order": 0.86, "charge": -0.95, "hydrogen_bonds_accepted": 1}, {"atoms": "Ge2–F1", "group": "F", "length_ang": 1.762, "bond_order": 0.62, "charge": -0.57, "hydrogen_bonds_accepted": 0, "angle_from_the_leaving_atom": 124}, {"atoms": "Ge2–F3", "group": "F", "length_ang": 1.767, "bond_order": 0.61, "charge": -0.57, "hydrogen_bonds_accepted": 0, "angle_from_the_leaving_atom": 124}, {"atoms": "Ge2–F4", "group": "F", "length_ang": 1.807, "bond_order": 0.56, "charge": -0.62, "hydrogen_bonds_accepted": 0, "angle_from_the_leaving_atom": 97}, {"atoms": "Ge2–O9", "group": "OH(P)", "length_ang": 2.044, "bond_order": 0.37, "charge": -0.87, "hydrogen_bonds_accepted": 0, "angle_from_the_leaving_atom": 88}], "other_changing_bonds": [{"atoms": "O9–H18", "length_ang": 1.205, "bond_order": 0.41}, {"atoms": "O11–H18", "length_ang": 1.209, "bond_order": 0.41}]}, {"point": "intermediate 4", "what": "an adduct", "molecules": "GeH₄PNO₄F₃⁻ + H₃O⁺ + 2 H₂O", "free_energy_at_25_C_kJ_per_mol": {"ωB97M-V": -11.9, "PBE0-D3(BJ)": -18.6, "r²SCAN-D4": -26.4, "LC-ωPBE-D3(BJ)": -13.8, "ωB97M-V in C-PCM": -15.3}, "energy_without_thermal_terms_by_ωB97M-V_kJ_per_mol": -87.6, "centre": "Ge2", "centre's_charge": 1.84, "centre's_neighbours": [{"atoms": "Ge2–N5", "group": "NH₂, which leaves", "length_ang": 1.847, "bond_order": 0.79, "charge": -0.92, "hydrogen_bonds_accepted": 1}, {"atoms": "Ge2–F1", "group": "F", "length_ang": 1.771, "bond_order": 0.62, "charge": -0.58, "hydrogen_bonds_accepted": 0, "angle_from_the_leaving_atom": 127}, {"atoms": "Ge2–F3", "group": "F", "length_ang": 1.861, "bond_order": 0.47, "charge": -0.61, "hydrogen_bonds_accepted": 1, "angle_from_the_leaving_atom": 90}, {"atoms": "Ge2–F4", "group": "F", "length_ang": 1.823, "bond_order": 0.53, "charge": -0.63, "hydrogen_bonds_accepted": 0, "angle_from_the_leaving_atom": 92}, {"atoms": "Ge2–O8", "group": "O(P)", "length_ang": 1.822, "bond_order": 0.61, "charge": -0.94, "hydrogen_bonds_accepted": 0, "angle_from_the_leaving_atom": 124}]}, {"point": "saddle 5", "what": "Between the two ends of its descents, H21 moves from O12 to N5.", "unstable_mode_per_cm": "555i", "that_mode_mostly_changes": ["N5–H21", "O12–H21"], "free_energy_at_25_C_kJ_per_mol": {"ωB97M-V": -22.1, "PBE0-D3(BJ)": -28.0, "r²SCAN-D4": -40.4, "LC-ωPBE-D3(BJ)": -23.8, "ωB97M-V in C-PCM": -24.5}, "energy_without_thermal_terms_by_ωB97M-V_kJ_per_mol": -91.6, "note": "By ωB97M-V, with the thermal terms, it lies under a neighbouring minimum, and so is no barrier from that side.", "centre": "Ge2", "centre's_charge": 1.85, "centre's_neighbours": [{"atoms": "Ge2–N5", "group": "NH₂, which leaves", "length_ang": 1.865, "bond_order": 0.74, "charge": -0.88, "hydrogen_bonds_accepted": 1}, {"atoms": "Ge2–F1", "group": "F", "length_ang": 1.766, "bond_order": 0.63, "charge": -0.57, "hydrogen_bonds_accepted": 0, "angle_from_the_leaving_atom": 126}, {"atoms": "Ge2–F3", "group": "F", "length_ang": 1.841, "bond_order": 0.5, "charge": -0.61, "hydrogen_bonds_accepted": 1, "angle_from_the_leaving_atom": 91}, {"atoms": "Ge2–F4", "group": "F", "length_ang": 1.837, "bond_order": 0.51, "charge": -0.62, "hydrogen_bonds_accepted": 0, "angle_from_the_leaving_atom": 92}, {"atoms": "Ge2–O10", "group": "O(P)", "length_ang": 1.818, "bond_order": 0.63, "charge": -0.94, "hydrogen_bonds_accepted": 0, "angle_from_the_leaving_atom": 119}], "other_changing_bonds": [{"atoms": "N5–H21", "length_ang": 1.391, "bond_order": 0.35}, {"atoms": "O12–H21", "length_ang": 1.148, "bond_order": 0.49}]}, "intermediate 1", "saddle 2", "intermediate 2", "saddle 3", "the products' complex"], "barrier_at_25_C_kJ_per_mol": {"ωB97M-V": 90.8, "PBE0-D3(BJ)": 89.4, "r²SCAN-D4": 90.2, "LC-ωPBE-D3(BJ)": 93.5, "ωB97M-V in C-PCM": 96.2}}, "other_minima": [{"point": "intermediate 5", "what": "an adduct", "molecules": "GeH₇PNO₅F₃ + 2 H₂O", "free_energy_at_25_C_kJ_per_mol": {"ωB97M-V": -93.0, "PBE0-D3(BJ)": -89.2, "r²SCAN-D4": -109.0, "LC-ωPBE-D3(BJ)": -92.6, "ωB97M-V in C-PCM": -104.7}, "energy_without_thermal_terms_by_ωB97M-V_kJ_per_mol": -168.8, "centre": "Ge2", "centre's_charge": 1.79, "centre's_neighbours": [{"atoms": "Ge2–N5", "group": "NH₃, which leaves", "length_ang": 2.002, "bond_order": 0.51, "charge": -0.74, "hydrogen_bonds_accepted": 0}, {"atoms": "Ge2–F1", "group": "F", "length_ang": 1.849, "bond_order": 0.48, "charge": -0.61, "hydrogen_bonds_accepted": 1, "angle_from_the_leaving_atom": 88}, {"atoms": "Ge2–F3", "group": "F", "length_ang": 1.815, "bond_order": 0.54, "charge": -0.62, "hydrogen_bonds_accepted": 0, "angle_from_the_leaving_atom": 88}, {"atoms": "Ge2–F4", "group": "F", "length_ang": 1.841, "bond_order": 0.49, "charge": -0.6, "hydrogen_bonds_accepted": 1, "angle_from_the_leaving_atom": 89}, {"atoms": "Ge2–O10", "group": "O(P)", "length_ang": 1.939, "bond_order": 0.46, "charge": -0.96, "hydrogen_bonds_accepted": 0, "angle_from_the_leaving_atom": 86}, {"atoms": "Ge2–O12", "group": "OH", "length_ang": 1.858, "bond_order": 0.61, "charge": -0.82, "hydrogen_bonds_accepted": 1, "angle_from_the_leaving_atom": 178}]}], "net_reaction": {"about": "That bond's reaction with the neutral reagent, between separate molecules in the continuum with no explicit water, each at 1 mol/L but for water, which is pure. Against eight measured equilibria, ωB97M-V's net reactions are 28 kJ/mol (109%) too favourable for the four in which HF replaces a borate's OH, and 6 (47%) off on average for the rest.", "smiles": "O=P(O)(O)O + [NH2][Ge]([F])([F])[F] >> N + O=P(O)(O)[O][Ge]([F])([F])[F]", "free_energy_at_25_C_kJ_per_mol": {"ωB97M-V": 24.1, "PBE0-D3(BJ)": 25.8, "r²SCAN-D4": 21.4, "LC-ωPBE-D3(BJ)": 25.0, "CCSD(T)": 24.9, "ωB97M-V in C-PCM": 20.7}, "energy_without_thermal_terms_by_ωB97M-V_kJ_per_mol": 17.1}, "other_saddles_or_held_points": {"about": "These are the structures' own B3LYP-D4 energies, with no thermal terms, above the reactants' complex. None is on the paths above.", "list": [{"between": ["intermediate 5", "intermediate 1"], "is_a_saddle": true, "energy_kJ_per_mol": -41.4, "changing_bonds_ang": ["Ge–O 3.06"]}, {"between": ["the products' complex", "intermediate 5"], "is_a_saddle": true, "energy_kJ_per_mol": -33.1, "changing_bonds_ang": ["Ge–N 2.74", "N–H 1.76"]}, {"between": ["the reactants' complex", "intermediate 4"], "is_a_saddle": true, "energy_kJ_per_mol": 18.6, "changing_bonds_ang": ["Ge–O 2.50", "O–H 3.03"]}]}, "starts_in_the_search": 8321, "series": ["MF₃–NH₂, in which what changes is the element M", "GeF₃–NH₂ with each etchant"], "structures_ang": {"the separate cluster": ["N 0.252 -0.089 -1.194", "Ge 0.010 0.111 0.563", "F 0.091 1.783 1.042", "F 1.253 -0.697 1.476", "F -1.459 -0.434 1.341", "H 0.307 -1.072 -1.475", "H -0.455 0.397 -1.753"], "the reactants' complex": ["F 0.045 4.368 0.719", "Ge 0.112 2.647 0.463", "F 1.804 2.262 0.438", "F -0.396 2.503 -1.203", "N -0.838 1.579 1.549", "O -0.308 -2.976 -0.405", "P 0.018 -1.728 0.481", "O -1.282 -0.839 0.363", "O 1.192 -0.910 -0.178", "O 0.393 -2.114 1.863", "O 0.564 0.104 -2.531", "O 0.650 0.106 3.539", "O -0.781 -2.315 -2.861", "H -1.693 2.033 1.887", "H -0.272 1.232 2.352", "H -0.534 -2.762 -1.380", "H -1.193 0.076 0.781", "H 1.000 -0.520 -1.086", "H 0.139 0.960 -2.340", "H 1.296 0.304 -3.136", "H 1.592 0.320 3.616", "H 0.620 -0.718 2.999", "H -1.726 -2.205 -3.051", "H -0.402 -1.407 -2.879"], "saddle 1": ["F 1.518 -3.670 -1.829", "Ge 1.075 -2.173 -1.053", "F -0.505 -2.535 -0.431", "F 2.122 -2.066 0.326", "N 1.086 -0.709 -2.110", "O -0.932 2.752 0.458", "P -0.837 1.202 0.240", "O -0.893 0.995 -1.327", "O 0.362 0.537 0.821", "O -2.201 0.731 0.840", "O 0.858 4.197 -0.763", "O 0.229 -1.321 2.799", "O -2.288 -1.628 1.844", "H 1.965 -0.190 -2.003", "H 0.981 -0.968 -3.098", "H -0.228 3.301 -0.023", "H 0.354 -0.629 2.102", "H -2.243 -0.229 1.207", "H 0.790 4.102 -1.727", "H 1.758 3.901 -0.549", "H 0.837 -2.034 2.551", "H -0.183 0.364 -1.669", "H -2.234 -2.274 1.122", "H -1.391 -1.657 2.271"], "intermediate 1": ["F 0.867 2.850 -0.814", "Ge 1.435 1.135 -0.641", "F 2.486 1.364 -2.042", "F 1.938 1.512 1.015", "N 2.217 -0.669 -0.393", "O -0.176 0.457 -1.051", "P -1.476 0.148 -0.201", "O -2.560 1.184 -0.636", "O -1.165 0.128 1.255", "O -2.053 -1.180 -0.783", "O -1.737 3.613 -0.402", "O 0.681 -1.827 1.728", "O -0.667 -3.256 -0.157", "H 3.227 -0.618 -0.220", "H 2.073 -1.248 -1.228", "H 1.772 -1.151 0.417", "H -2.288 2.164 -0.516", "H 0.014 -1.098 1.760", "H -1.857 3.973 0.492", "H -0.772 3.469 -0.496", "H 0.918 -2.036 2.644", "H -0.138 -2.910 0.605", "H -1.530 -2.030 -0.541", "H -1.208 -3.975 0.205"], "saddle 2": ["F 1.914 1.511 1.156", "Ge 1.414 0.010 0.344", "F 0.887 -0.612 1.956", "F 2.804 -1.068 0.230", "N 1.809 0.916 -1.368", "O -2.089 -0.512 0.831", "P -1.433 -1.330 -0.343", "O 0.024 -0.759 -0.518", "O -1.342 -2.804 0.178", "O -2.163 -1.282 -1.630", "O -0.067 -3.128 2.410", "O -1.068 1.847 0.724", "O -0.589 2.442 -1.897", "H 2.669 1.473 -1.321", "H 1.917 0.228 -2.123", "H -1.803 0.463 0.844", "H 0.419 -2.277 2.406", "H 1.020 1.542 -1.628", "H 0.617 -3.813 2.340", "H -0.851 -2.960 1.056", "H -0.987 2.185 -0.201", "H -1.346 2.594 1.274", "H -1.196 1.979 -2.497", "H -0.560 3.356 -2.221"], "intermediate 2": ["F 1.071 -0.303 -1.982", "Ge 1.345 -0.375 -0.171", "F 2.935 -1.186 -0.437", "F 1.550 -0.488 1.642", "N 2.223 1.405 -0.190", "O -2.323 0.637 1.600", "P -1.780 0.006 0.273", "O -1.881 -1.494 0.237", "O -2.648 0.718 -0.819", "O -0.311 0.471 0.093", "O -1.388 0.386 -3.072", "O 0.515 -2.160 -0.122", "O -0.510 0.161 3.408", "H 1.573 2.146 0.095", "H 2.568 1.640 -1.127", "H -1.683 0.485 2.377", "H 3.025 1.431 0.450", "H -2.250 0.595 -1.749", "H -0.498 0.122 -2.754", "H -1.703 -0.364 -3.600", "H 0.667 -2.679 -0.931", "H -0.508 -2.059 0.002", "H 0.272 -0.035 2.847", "H -0.261 0.940 3.931"], "saddle 3": ["F 2.897 0.522 0.668", "Ge 1.547 -0.064 -0.317", "F 2.575 -0.714 -1.654", "F 1.435 -1.738 0.350", "N -0.222 -1.243 -2.006", "O -1.534 -0.148 2.574", "P -1.265 0.422 1.143", "O -1.897 1.772 1.001", "O -1.856 -0.636 0.132", "O 0.264 0.458 0.923", "O -0.576 3.152 -0.648", "O 1.088 1.378 -1.330", "O 0.013 -2.237 2.773", "H 0.688 -1.452 -2.424", "H -0.704 -0.634 -2.673", "H -0.723 -2.137 -2.001", "H -1.001 -1.000 2.740", "H -1.230 -0.856 -0.616", "H -0.116 3.882 -0.195", "H -1.165 2.649 0.057", "H 1.538 1.406 -2.190", "H 0.143 2.466 -0.962", "H 0.544 -2.158 1.955", "H -0.441 -3.091 2.700"], "the products' complex": ["F 3.185 0.171 1.171", "Ge 2.137 0.329 -0.248", "F 3.590 0.093 -1.323", "F 1.482 -1.206 -0.854", "N -1.179 -2.201 -1.446", "O -1.553 -0.210 1.805", "P -0.837 0.699 0.737", "O -1.210 2.124 1.281", "O -1.287 0.447 -0.665", "O 0.694 0.507 0.933", "O 0.371 3.901 0.253", "O 1.778 1.914 -0.998", "O -1.262 -2.815 1.375", "H -0.289 -2.412 -1.907", "H -1.958 -2.534 -2.024", "H -1.204 -2.657 -0.514", "H -1.456 -1.198 1.658", "H -1.249 -1.166 -1.280", "H -0.054 4.461 -0.415", "H -0.645 2.876 0.887", "H 0.945 3.276 -0.254", "H 2.431 2.130 -1.684", "H -1.979 -3.363 1.735", "H -0.450 -3.164 1.778"], "held point 1": ["F 2.733 -1.128 0.087", "Ge 2.684 -1.363 -1.655", "F 2.814 0.265 -2.253", "F 4.257 -2.060 -1.938", "N 1.405 -2.309 -2.450", "O -2.595 0.494 -0.712", "P -1.277 -0.368 -0.812", "O -1.302 -1.195 -2.040", "O -0.038 0.607 -0.832", "O -1.194 -1.199 0.516", "O 0.741 -0.599 2.094", "O -2.688 1.958 1.513", "O 0.075 2.006 1.399", "H 1.430 -3.297 -2.183", "H 0.454 -1.924 -2.325", "H -2.685 1.041 0.125", "H -0.419 -0.992 1.157", "H 0.068 1.198 -0.022", "H 1.534 -0.802 1.567", "H 0.659 0.380 2.046", "H -3.203 2.778 1.444", "H -3.057 1.488 2.279", "H -0.889 2.143 1.554", "H 0.492 2.880 1.440"], "intermediate 3": ["F 0.943 -1.447 1.562", "Ge 1.545 -1.309 -0.068", "F 1.136 -2.777 -0.929", "F 3.222 -1.745 0.326", "N 1.782 0.309 -0.844", "O -1.645 1.431 -0.075", "P -1.930 -0.098 0.144", "O -1.830 -0.415 1.664", "O -0.704 -0.894 -0.525", "O -3.216 -0.497 -0.458", "O -0.949 -1.322 -3.026", "O -0.191 0.943 3.083", "O 0.674 2.231 0.840", "H 2.741 0.414 -1.188", "H 1.124 0.479 -1.607", "H -0.768 1.796 0.276", "H -1.154 0.111 2.239", "H -0.838 -1.067 -1.536", "H -1.477 -0.628 -3.454", "H -1.429 -2.147 -3.204", "H 0.503 0.356 3.420", "H 0.249 1.491 2.389", "H 1.242 1.641 0.275", "H 0.970 3.142 0.692"], "saddle 4": ["F -0.085 -2.861 1.154", "Ge 1.043 -2.100 0.035", "F 0.845 -2.739 -1.600", "F 2.312 -3.319 0.445", "N 2.027 -0.623 0.444", "O -2.246 0.910 -0.284", "P -1.884 -0.516 0.283", "O -1.559 -0.389 1.805", "O -0.503 -0.854 -0.449", "O -2.963 -1.484 0.016", "O -0.014 0.346 -2.485", "O 0.555 0.963 2.270", "O -0.356 2.691 0.223", "H 3.022 -0.838 0.526", "H 1.897 0.125 -0.241", "H -1.559 1.625 -0.111", "H -0.714 0.155 2.050", "H -0.287 -0.258 -1.474", "H -0.737 0.965 -2.695", "H 0.042 -0.275 -3.233", "H 1.195 0.394 1.771", "H 0.369 1.702 1.652", "H 0.256 2.789 -0.525", "H -0.659 3.592 0.424"], "intermediate 4": ["F -2.699 2.303 -1.234", "Ge -1.664 1.298 -0.208", "F -1.630 0.041 -1.579", "F -1.672 2.594 1.075", "N -2.221 0.002 0.985", "O 2.253 2.808 0.027", "P 1.481 1.431 0.075", "O 0.086 1.644 -0.575", "O 1.445 0.973 1.490", "O 2.266 0.494 -0.905", "O 0.597 -2.895 0.360", "O 0.670 -1.306 -1.883", "O -0.061 -1.058 2.029", "H -2.784 0.400 1.741", "H -2.756 -0.737 0.523", "H 2.367 3.198 -0.858", "H 1.699 -0.231 -1.338", "H 0.595 -0.295 1.884", "H 0.672 -2.418 -0.502", "H 1.475 -3.271 0.527", "H 0.817 -1.629 -2.786", "H -0.206 -0.852 -1.884", "H -0.962 -0.678 1.642", "H 0.229 -1.815 1.395"], "saddle 5": ["F -0.577 1.980 3.055", "Ge -0.702 1.252 1.451", "F 0.895 2.044 0.992", "F -2.235 0.383 1.970", "N -1.542 2.018 -0.026", "O -1.230 -2.378 1.991", "P -0.421 -1.744 0.787", "O 0.815 -2.685 0.729", "O -1.216 -1.652 -0.471", "O 0.132 -0.351 1.248", "O 1.759 0.784 -1.349", "O -0.834 0.490 -1.919", "O 2.572 -1.824 -0.908", "H 0.162 0.598 -1.881", "H -1.195 2.964 -0.212", "H -1.980 -1.822 2.275", "H 1.536 -2.385 0.050", "H -1.003 -0.404 -1.483", "H 2.345 1.332 -1.894", "H 1.622 1.282 -0.515", "H -1.203 1.222 -1.115", "H -2.559 2.057 0.083", "H 2.538 -2.276 -1.766", "H 2.321 -0.885 -1.094"], "intermediate 5": ["F 1.116 -0.269 -2.005", "Ge 1.369 -0.490 -0.186", "F 3.014 -1.211 -0.447", "F 1.545 -0.562 1.645", "N 2.235 1.316 -0.154", "O -2.319 0.594 1.616", "P -1.754 0.060 0.276", "O -1.867 -1.492 0.232", "O -2.651 0.697 -0.815", "O -0.296 0.464 0.092", "O -1.352 0.484 -3.017", "O 0.512 -2.138 -0.183", "O -0.499 0.169 3.372", "H 1.537 2.064 -0.087", "H 2.783 1.476 -1.005", "H -1.651 0.453 2.392", "H 2.869 1.408 0.646", "H -2.219 0.620 -1.751", "H -0.458 0.204 -2.716", "H -1.665 -0.231 -3.593", "H 0.641 -2.598 -1.027", "H -0.930 -1.919 0.046", "H 0.278 -0.069 2.817", "H -0.236 0.970 3.852"]}, "run_times": ["search by a learned potential (OrbMol-v2) plus a model of solvation (24 atoms): 531 s on 32 vCPUs (Intel Xeon).", "convergence of saddles, with the descents to their ends, by B3LYP-D4 in C-PCM water, in PySCF, 10 runs (24 atoms): 398 to 1,944 s each on 8 vCPUs (AMD EPYC, Intel Xeon).", "relaxation of the lowest candidates by B3LYP-D4 in C-PCM water, in PySCF, 8 runs (24 atoms): 153 to 613 s each on 8 vCPUs (AMD EPYC, Intel Xeon).", "vibrations by B3LYP-D4 in C-PCM water, in PySCF, 16 runs (11 to 24 atoms): 121 to 1,279 s each on 16 vCPUs (AMD EPYC, Intel Xeon).", "def2-TZVPD single points in PySCF, in four functionals in SMD water, and in ωB97M-V also in C-PCM and a vacuum, 17 runs (24 atoms): 455 to 840 s each on 8 vCPUs (AMD EPYC, Intel Xeon).", "search by a learned potential (OrbMol-v2) plus a model of solvation, 3 runs (4 to 8 atoms): 14 to 161 s each on 4 vCPUs (AMD EPYC).", "relaxation of the lowest candidates by B3LYP-D4 in C-PCM water, in PySCF, 5 runs (4 to 17 atoms): 19 to 596 s each on 4 vCPUs (AMD EPYC, Intel Xeon).", "vibrations by B3LYP-D4 in C-PCM water, in PySCF, 3 runs (4 to 8 atoms): 12 to 79 s each on 4 vCPUs (AMD EPYC).", "search by a learned potential (OrbMol-v2) plus a model of solvation, 2 runs (11 to 17 atoms): 84 to 428 s each on 16 vCPUs (AMD EPYC, Intel Xeon).", "def2-TZVPD single points in PySCF, in four functionals in SMD water, and in ωB97M-V also in C-PCM and a vacuum, 5 runs (4 to 17 atoms): 14 to 238 s each on 4 vCPUs (AMD EPYC)."]}